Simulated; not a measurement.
{"formula": "Sr2RhSi", "space_group": "Amm2", "property": "optical response and colour of a metal", "method": {"name": "r²SCAN", "program": "dft", "known_error": "In our tests on 21 metals, its reflectance near 633 nm missed the measured one by 4 percentage points in the median, but by 19 to 28 in copper, TiN and AuAl₂, and in an earlier test by 38 in VN."}, "notes": ["The spectrum is that of independent particles, without local fields or spin–orbit coupling. The free electrons' damping isn't calculated, but taken as 0.1 eV. The transitions between bands are smeared by 0.1 eV, and their lifetimes, which would smooth peaks and dips, are left out.", "The lowest plasmon is taken as the first energy at which ε₁ rises through zero with an ε₂ under 2, or under 5 if that zero is sharp. The strongest peak of energy loss can lie far higher."], "caution": "Some of these results are doubtful; see the notes after them.", "structure": {"cell": {"a": 4.234, "b": 4.833, "c": 10.899}, "sites": [["Sr", "2a", 0, 0, 0], ["Sr", "2b", 0.5, 0, 0.2881], ["Rh", "2a", 0, 0, 0.6875], ["Si", "2b", 0.5, 0, 0.5976]], "relaxed_in": "r²SCAN", "starting_structure": "a calculated one from the Alexandria database"}, "values": {"unscreened_plasma_energy_of_free_electrons_eV": 3.48, "least_unscreened_plasma_energy_over_polarisations_eV": 1.4, "polarisation_of_plasmon_and_onset": "along a", "lowest_plasmon_eV": 6.53, "interband_onset_eV": null, "reflectance_percent": {"450 nm": 53, "550 nm": 49, "633 nm": 52, "650 nm": 52}, "permittivity_at_633_nm": {"ε1": -3.4, "ε2": 13}, "dip_in_reflectance": {"wavelength_nm": 540, "reflectance_percent": 49}, "interband_ε2": {"0.5 eV": 19, "0.75 eV": 11, "1 eV": 15, "1.25 eV": 21, "1.5 eV": 19, "2 eV": 12, "3 eV": 6.2, "5 eV": 4.1}, "plasmonic_quality_−ε1/ε2_at_633_nm": 0.25, "colour_CIELAB": {"L*": 76, "a*": 2, "b*": -3, "C*": 3}, "sunlight_absorbed_by_an_opaque_piece_percent": 48, "daylight_through_a_10_nm_film_percent": 34, "width_of_hyperbolic_range_eV": 0.52, "absorption_of_a_small_sphere_in_water_um2_per_um3": {"400 to 700 nm": 23, "700 to 1350 nm": 5.3}, "mean_interband_ε2_from_800_to_2500_nm": 17}, "ground_state": {"method": "r²SCAN", "program": "dft", "energy_above_hull_meV_per_atom": null, "magnetic_order": "none"}, "notes_on_the_results": {"notes": ["A reflectance is a flat surface's at normal incidence, and the colour is that of its mirror reflection in daylight. They and ε are means over polarisations. The film is free-standing, and the sunlight is AM1.5G. The sphere is far smaller than the wavelength, and a value for a range is a mean over photon energy. The dip is the lowest clear local minimum from 390 to 750 nm, and its place is only rough.", "The crystal is so anisotropic that the film is calculated from the whole tensor of ε, and not from its mean. The film's value is the daylight that passes through flat grains which are much wider than the wavelength, averaged over all their orientations, for unpolarised light that falls face on. A single crystal 10 nm thick would pass 32 to 39%, depending on its orientation. A film whose grains are far smaller than its thickness would pass 35%, by Bruggeman's effective medium. We haven't tested either model of the grains against a measured film, and grains of a size between them can give a value outside both.", "The free electrons' plasma energy is 3.48 eV (5.6 along a, 1.6 along b and 1.4 along c). The plasmon is given for light polarised along a, where the crystal conducts best. With the transitions between bands, the lowest plasmon lies at 6.53 eV, where that polarisation's ε₁ rises through zero and ε₂, with the free electrons' part, is 1.9. By axis, the lowest plasmons are: 6.53 eV along a, none under 8 eV (a zero at 0.34 eV is too damped) along b and 5.77 eV (a zero at 0.28 eV is too damped) along c.", "Up to 8 eV, the mean ε₂ of the transitions between bands has a local peak of 21 at 1.3 eV. For light polarised along a, the ε₂ of the transitions between bands is already over 1 at 0.3 eV, the lowest energy that is looked at, so no onset is given. A clear window, in which it stays under 1 just above the plasmon, is looked for only where the plasmon lies under 5 eV.", "At 633 nm, by axis, ε is −15 + 16i along a, 3.2 + 12i along b and 2.2 + 12i along c. Depending on the polarisation, it reflects 73% along a, 41% along b and 43% along c, a contrast of 32 points.", "Between 0.5 and 5 eV, a small sphere of it in water absorbs with its most prominent peak at 3.88 eV, where its cross-section for each volume is 74 μm² per μm³ and ε is −2.3 + 2.9i for the polarisation that absorbs most. By 5 eV that cross-section has risen further, to 90. The sphere's plasmon needs ε₁ near −3.5 and a small ε₂.", "From 0.39 eV to 0.91 eV the crystal is hyperbolic: ε₁ is negative for one polarisation and positive for another, and in both larger in size than ε₂. The loss matters least at 0.76 eV, where ε is −48 + 27i along a, 12 + 6.9i along b and 18 + 5.4i along c. Its lower end is set by the positive ε₁, and just beyond it ε is 8.1 + 8.6i along c. Its upper end is set by the negative ε₁, and just beyond it ε is −22 + 23i along a.", "Its free electrons move almost only along one direction. Such a metal often opens a gap by a Peierls distortion, which needs a larger cell or less symmetry than the relaxation allows."]}, "run_times": {"this_property": ["r²SCAN single point with independent-particle optics (4 atoms, 480 k-points, 240-point k-mesh for the optics, 68 bands, k·p interpolation between the k-points): 31 s on 4 vCPUs (AMD EPYC)."]}}